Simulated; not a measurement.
{"formula": "Sm2MgIrO6", "space_group": "P2_1/c", "property": "orbital make-up of the electronic states", "method": {"name": "r²SCAN, with Löwdin's projections of the states", "program": "our DFT code", "known_error": "In our tests on 61 crystals, our DFT code and VASP agreed within 0.05 eV on a centre and 1 point on a share nine times in ten, but another choice of orbitals often changes a share by 10 to 60% of itself, and typically moves a centre by 0.1 eV, or by 0.3 for an early metal's d and 0.7 for a metal's p."}, "notes": ["Our DFT code projects the states on free atoms' orbitals, made orthogonal by Löwdin's method, and our own script averages over energy, so counts and shares are approximate.", "A shell's centre is the mean energy of the middle 80% of its filled states, over all its element's atoms, and its marks are the means around their 10% and 90% points. Its count includes its share of the bonds, so a formally empty shell has one too.", "What a shell has below the lowest energy that is counted, as in the 2s bands of N, O and F, is left out, so its count can be short.", "Energies are from the valence-band top, and states are counted down to −12 eV. A shell may have gaps between its marks, so its centre is a mean and needn't be a level. Weight in a distant band can pull a mark far out, and the centre too.", "The shares of the highest filled and the lowest empty state are means over any states that are degenerate with them. Those within 0.3 eV can differ, since a flatter band nearby can outweigh that state.", "The rest of the states lies in shells that aren't named, such as most elements' outer s, or in no orbital, as between the atoms. Most metals' empty p shells aren't projected on, so their neighbours' counts and shares take in part of that weight.", "The d shell of Sm is wide enough to take in part of the neighbours' states, so its weight in the filled states can be too high.", "These states are calculated without spin–orbit coupling, which would split Ir 5d.", "The remaining notes are on the crystal's structure and ground state.", "Sm is calculated as trivalent, with its 4f electrons held in the core, so their moment and levels are left out. Its PAW file is pslibrary's, regenerated with an added f projector that was set by agreement with VASP.", "Sm's empty 4f level may really lie below the conduction band, and narrow the gap.", "The ground state's values with spin–orbit coupling are our DFT code's without it, plus the changes that VASP finds in r²SCAN, since our DFT code can't add it with our PAW files that hold 4f electrons in the core.", "The magnetic orders were compared without spin–orbit coupling, which is strong on Ir, and can change which is lowest.", "r²SCAN can choose the wrong magnetic order, or give one to a crystal that really has none."], "caution": "The crystal's structure or ground state is in some doubt; see the notes after the results.", "values": {"filled_shells": {"Sm 5d": {"electrons_per_atom": 1.2, "centre_eV": -4.32, "lower_mark_eV": -6.4, "upper_mark_eV": -2.0}, "Ir 5d": {"electrons_per_atom": 6.7, "centre_eV": -3.51, "lower_mark_eV": -6.5, "upper_mark_eV": -0.2}, "O 2p": {"electrons_per_atom": 5.0, "centre_eV": -3.84, "lower_mark_eV": -6.2, "upper_mark_eV": -1.9}}, "shares_within_0.3_eV_of_the_valence_band_top_percent": {"Ir 5d": 56, "O 2p": 39, "Sm 5d": 3, "the rest": 2}, "shares_within_0.3_eV_of_the_conduction_band_bottom_percent": {"Ir 5d": 61, "O 2p": 34, "Sm 5d": 3, "the rest": 2}, "shares_of_the_highest_filled_state_percent": {"Ir 5d": 56, "O 2p": 38, "Sm 5d": 4, "the rest": 2}, "shares_of_the_lowest_empty_state_percent": {"Ir 5d": 62, "O 2p": 31, "Sm 5d": 4, "the rest": 2}}, "structure": {"cell": {"a": 5.386, "b": 5.723, "c": 9.399, "beta": 125.06}, "sites": [["Sm", "4e", 0.27, 0.0689, 0.748], ["Mg", "2a", 0, 0, 0], ["Ir", "2d", 0.5, 0, 0.5], ["O", "4e", 0.1487, 0.0311, 0.2528], ["O", "4e", 0.2473, 0.7011, 0.0547], ["O", "4e", 0.3659, 0.2044, 0.053]], "relaxed_in": "r²SCAN", "starting_structure": "a calculated one from the Materials Project"}, "ground_state": {"method": "r²SCAN", "program": "our DFT code", "energy_above_hull_meV_per_atom": 0, "magnetic_order_without_4f_moments": "antiferromagnetic"}, "notes_on_the_results": {"notes": ["The remaining notes are on the crystal's structure and ground state.", "The ground state's band edges weren't searched for again with spin–orbit coupling, so its gap with that may be too wide.", "Without a U, the gap in r²SCAN of a compound with moments on an open d shell can be several times too narrow.", "Spin–orbit coupling takes the ground state's largest spin moment from 0.45 to 0.28 μB, as VASP has it in r²SCAN."]}, "run_times": {"this_property": ["Our DFT code, r²SCAN single point with density of states (40 atoms, 80 k-points, 490-point k-mesh for the density of states, spin-polarised): 4.3 min on 16 vCPUs (AMD EPYC)."]}}